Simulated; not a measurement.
{"formula": "La7YCo3", "space_group": "P3m1", "property": "a calculation that gave no result", "of": {"calculation": "magnetocrystalline anisotropy", "settings": {"functional": "r2SCAN", "self-consistent": false}}, "method": {"name": "magnetocrystalline anisotropy, for the crystal as relaxed in r²SCAN", "program": "dft"}, "notes": ["The remaining notes are on the crystal's structure and ground state.", "r²SCAN puts the magnetic metals Cr, Fe and Co too low in energy beside many of their compounds, so one that has been made can seem unstable, most of all where that element is among its competing phases."], "caution": "The crystal's structure or ground state is in some doubt; see the notes after the results.", "structure": {"cell": {"a": 7.878, "c": 6.506}, "sites": [["La", "1a", 0, 0, 0], ["La", "3d", 0.4973, 0.5027, 0.0183], ["La", "3d", 0.8333, 0.1667, 0.5419], ["Y", "1b", "1/3", "2/3", 0.5486], ["Co", "3d", 0.1678, 0.8322, 0.779]], "relaxed_in": "r²SCAN", "starting_structure": "a calculated one from the Alexandria database"}, "ground_state": {"method": "r²SCAN", "program": "dft", "energy_above_hull_meV_per_atom": 110, "magnetic_order": "ferromagnetic"}, "notes_on_the_results": {"notes": ["The anisotropy is not settled, since the spins' response to spin–orbit coupling could not be solved.", "The remaining notes are on the crystal's structure and ground state.", "DFT often gives a metal weak moments that the real one lacks, so this one's may not be real."]}, "run_times": {"this_calculation": ["r²SCAN single point with force-theorem magnetic anisotropy, stopped by an error, 2 runs (11 atoms, 150 k-points, spin-polarised): 2.4 to 4.1 min each on 16 vCPUs (AMD EPYC)."]}}